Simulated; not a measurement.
{"formula": "GaAlP2", "space_group": "R3m", "property": "self-trapping of a carrier as a small polaron", "of": {"carrier": "electron"}, "method": {"name": "r²SCAN supercell at one k-point, searched from several distortions in PBEsol, with the carrier's self-interaction avoided by taking its energy from an orbital of the distorted, neutral cell and its forces from a run with a twentieth of it", "program": "VASP 6.6.1, with our DFT code for the permittivities", "known_error": "In 34 cases in oxides and halides, of which only three were free holes, it agreed with measurement on whether a carrier traps itself."}, "notes": ["A starting distortion around a single atom was calculated for Ga and Al, and for no other element.", "The remaining notes are on the crystal's structure and ground state.", "The gap in r²SCAN is typically 20 to 30% too narrow, by our tests."], "values": {"trapping_energy_eV": 0.0}, "structure": {"cell": {"a": 3.866, "c": 18.936}, "sites": [["Ga", "3a", 0, 0, 0], ["Al", "3a", 0, 0, 0.4997], ["P", "3a", 0, 0, 0.125], ["P", "3a", 0, 0, 0.6249]], "relaxed_in": "r²SCAN", "starting_structure": "a guess, made by putting other elements into another crystal's structure, and relaxing or resizing it with learned potentials"}, "ground_state": {"method": "r²SCAN", "program": "our DFT code", "energy_above_hull_meV_per_atom": 3, "magnetic_order": "none"}, "notes_on_the_results": {"notes": ["The supercell has 48 atoms, and its images lie 10.2 Å apart. In that cell, at one mean-value k-point, away from Γ, VASP relaxed three starting distortions with PBEsol, in which none bound the electron, and then the likeliest of them with r²SCAN. In r²SCAN, at that k-point, the undistorted cell's lowest empty orbital is 52% on Ga, 32% on P and 15% on Al, counting only what lies within spheres about the atoms, which would miss much of it if it is s-like.", "No self-trapped electron was found. From the likeliest starting structure it spread too far to count as localised in both functionals, even when the forces that it exerts on the atoms were artificially increased. So the trapping energy is given as 0. A large polaron, wider than the cell, isn't ruled out."]}, "run_times": {"this_property": ["Our DFT code, r²SCAN single point (4 atoms, 108 k-points): 4 s on 4 vCPUs (AMD EPYC).", "Our DFT code, r²SCAN DFPT Γ-point phonons, permittivity and Born charges with their ground state (4 atoms, 196 k-points, further k-points of its own for the field's response): 23 s on 4 vCPUs (AMD EPYC)."]}}